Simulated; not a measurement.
{"series": "Fluorite oxides with 4 Lu on cation sites and 4 Nb on cation sites, in a cell of 32 formula units, stress-free", "what_changes": "the host", "about": "These values are gathered from the members' own records, and the series may have further members that aren't given here. A pair of members is compared in the methods that have both. The methods disagree on it if two put it in opposite orders, each by more than any stated margin, and it's otherwise too close to tell if one is within that margin. Signs are counted likewise. A percentage is null where the mean size is within the margin. Agreement between methods doesn't show that they're right.", "quantities": [{"quantity": "the monoclinic (P2₁/c) phase's energy over the polar phase's, in meV per formula unit", "methods_and_checks": ["DFT, from structures that the learned potential PET-MAD proposed. Each semilocal functional has its own relaxations, and any other method is a single point on those of r²SCAN+rVV10. The nearest checks against measurements follow, for r²SCAN+rVV10. The tetragonal phase's energy over the monoclinic's at 0 K, against the heats of that change in hot HfO2 and ZrO2: 28% too high on 2 values (mark 30%); the change is 98% off. This missed our marks. Whether the dopants with which one lab found a high remanent polarisation (Y, La, Sr, Ba, Nd, Sm and Er) favour polar over monoclinic HfO2, at 6.25%, more than those with a low one (Al, Ga, In, Mg, Co and Ni): 42 of 42 pairs go the right way. This met our marks. The order within either group wasn't tested. Which way HfO2's phases move with more Y, Sr, Ba, Mg or Ce, against experiment: 5 of 6 go the right way. This met our marks. The wrong one is Mg's."], "members": [{"member": "Hf0.5Zr0.5O2", "r²SCAN+rVV10": -27.1, "r²SCAN": -42.9, "PBEsol": -45.3, "LDA": -34.1, "HSE06": -51.3}, {"member": "HfO2", "r²SCAN+rVV10": -30.3, "r²SCAN": -46.7, "PBEsol": -47.8, "LDA": -37.4, "HSE06": -53.7}, {"member": "ZrO2", "r²SCAN+rVV10": -22.9, "r²SCAN": -38.0, "PBEsol": -41.8, "LDA": -30.0, "HSE06": -47.1}], "agreement": {"margin": 2.0, "all methods": {"on_each_member's_sign": {"agree": 3, "disagree": 0}, "on_each_pair's_order": {"agree": 3, "disagree": 0}}, "r²SCAN against r²SCAN+rVV10": {"on_each_member's_sign": {"agree": 3, "disagree": 0}, "on_each_pair's_order": {"agree": 3, "disagree": 0}, "mean_difference": -15.8, "mean_absolute_difference_as_percent_of_the_mean_size": 58.9, "mean_absolute_difference_in_changes_between_members_as_percent_of_their_mean_size": 17.6}, "PBEsol against r²SCAN+rVV10": {"on_each_member's_sign": {"agree": 3, "disagree": 0}, "on_each_pair's_order": {"agree": 3, "disagree": 0}, "mean_difference": -18.2, "mean_absolute_difference_as_percent_of_the_mean_size": 68.0, "mean_absolute_difference_in_changes_between_members_as_percent_of_their_mean_size": 18.9}, "LDA against r²SCAN+rVV10": {"on_each_member's_sign": {"agree": 3, "disagree": 0}, "on_each_pair's_order": {"agree": 3, "disagree": 0}, "mean_difference": -7.07, "mean_absolute_difference_as_percent_of_the_mean_size": 26.4, "mean_absolute_difference_in_changes_between_members_as_percent_of_their_mean_size": 1.4}, "HSE06 against r²SCAN+rVV10": {"on_each_member's_sign": {"agree": 3, "disagree": 0}, "on_each_pair's_order": {"agree": 3, "disagree": 0}, "mean_difference": -23.9, "mean_absolute_difference_as_percent_of_the_mean_size": 89.4, "mean_absolute_difference_in_changes_between_members_as_percent_of_their_mean_size": 10.8}}}, {"quantity": "the tetragonal (P4₂/nmc) phase's energy over the polar phase's, in meV per formula unit", "methods_and_checks": ["DFT, from structures that the learned potential PET-MAD proposed. Each semilocal functional has its own relaxations, and any other method is a single point on those of r²SCAN+rVV10. The nearest checks against measurements follow, for r²SCAN+rVV10. The tetragonal phase's energy over the monoclinic's at 0 K, against the heats of that change in hot HfO2 and ZrO2: 28% too high on 2 values (mark 30%); the change is 98% off. This missed our marks. Whether the dopants with which one lab found a high remanent polarisation (Y, La, Sr, Ba, Nd, Sm and Er) favour polar over monoclinic HfO2, at 6.25%, more than those with a low one (Al, Ga, In, Mg, Co and Ni): 42 of 42 pairs go the right way. This met our marks. The order within either group wasn't tested. Which way HfO2's phases move with more Y, Sr, Ba, Mg or Ce, against experiment: 5 of 6 go the right way. This met our marks. The wrong one is Mg's."], "members": [{"member": "Hf0.5Zr0.5O2", "r²SCAN+rVV10": 8.7, "r²SCAN": 9.1, "PBEsol": 10.8, "LDA": 6.3, "HSE06": 3.1}, {"member": "HfO2", "r²SCAN+rVV10": 26.7, "r²SCAN": 26.0, "PBEsol": 26.5, "LDA": 25.5, "HSE06": 16.8}, {"member": "ZrO2", "r²SCAN+rVV10": -7.9, "r²SCAN": -6.5, "PBEsol": -3.7, "LDA": -11.9, "HSE06": -8.8}], "agreement": {"margin": 2.0, "all methods": {"on_each_member's_sign": {"agree": 3, "disagree": 0}, "on_each_pair's_order": {"agree": 3, "disagree": 0}}, "r²SCAN against r²SCAN+rVV10": {"on_each_member's_sign": {"agree": 3, "disagree": 0}, "on_each_pair's_order": {"agree": 3, "disagree": 0}, "mean_difference": 0.367, "mean_absolute_difference_as_percent_of_the_mean_size": 5.8, "mean_absolute_difference_in_changes_between_members_as_percent_of_their_mean_size": 6.1}, "PBEsol against r²SCAN+rVV10": {"on_each_member's_sign": {"agree": 3, "disagree": 0}, "on_each_pair's_order": {"agree": 3, "disagree": 0}, "mean_difference": 2.03, "mean_absolute_difference_as_percent_of_the_mean_size": 15.0, "mean_absolute_difference_in_changes_between_members_as_percent_of_their_mean_size": 12.7}, "LDA against r²SCAN+rVV10": {"on_each_member's_sign": {"agree": 3, "disagree": 0}, "on_each_pair's_order": {"agree": 3, "disagree": 0}, "mean_difference": -2.53, "mean_absolute_difference_as_percent_of_the_mean_size": 17.6, "mean_absolute_difference_in_changes_between_members_as_percent_of_their_mean_size": 8.1}, "HSE06 against r²SCAN+rVV10": {"on_each_member's_sign": {"agree": 3, "disagree": 0}, "on_each_pair's_order": {"agree": 3, "disagree": 0}, "mean_difference": -5.47, "mean_absolute_difference_as_percent_of_the_mean_size": 37.9, "mean_absolute_difference_in_changes_between_members_as_percent_of_their_mean_size": 26.0}}}, {"quantity": "the polar phase's gap, in eV", "methods_and_checks": ["DFT, from structures that the learned potential PET-MAD proposed. Each semilocal functional has its own relaxations, and any other method is a single point on those of r²SCAN+rVV10. The gap counts a defect's level. The nearest checks against measurements follow. The HSE06 gap, against a film of Hf0.5Zr0.5O2: 6% too high on 1 value (mark 10%). This met our marks."], "members": [{"member": "Hf0.5Zr0.5O2", "r²SCAN+rVV10": 3.37, "r²SCAN": 3.41, "PBEsol": 2.99, "LDA": 2.97, "HSE06": 4.53}, {"member": "HfO2", "r²SCAN+rVV10": 3.34, "r²SCAN": 3.38, "PBEsol": 2.97, "LDA": 2.94, "HSE06": 4.51}, {"member": "ZrO2", "r²SCAN+rVV10": 3.42, "r²SCAN": 3.46, "PBEsol": 3.03, "LDA": 3.0, "HSE06": 4.56}], "agreement": {"margin": 0.03, "all methods": {"on_each_member's_sign": {"agree": 3, "disagree": 0}, "on_each_pair's_order": {"agree": 1, "disagree": 0, "too_close_to_tell": 2}}, "r²SCAN against r²SCAN+rVV10": {"on_each_member's_sign": {"agree": 3, "disagree": 0}, "on_each_pair's_order": {"agree": 2, "disagree": 0, "too_close_to_tell": 1}, "mean_difference": 0.04, "mean_absolute_difference_as_percent_of_the_mean_size": 1.2, "mean_absolute_difference_in_changes_between_members_as_percent_of_their_mean_size": 0.0}, "PBEsol against r²SCAN+rVV10": {"on_each_member's_sign": {"agree": 3, "disagree": 0}, "on_each_pair's_order": {"agree": 2, "disagree": 0, "too_close_to_tell": 1}, "mean_difference": -0.38, "mean_absolute_difference_as_percent_of_the_mean_size": 11.3, "mean_absolute_difference_in_changes_between_members_as_percent_of_their_mean_size": 25.0}, "LDA against r²SCAN+rVV10": {"on_each_member's_sign": {"agree": 3, "disagree": 0}, "on_each_pair's_order": {"agree": 1, "disagree": 0, "too_close_to_tell": 2}, "mean_difference": -0.407, "mean_absolute_difference_as_percent_of_the_mean_size": 12.0, "mean_absolute_difference_in_changes_between_members_as_percent_of_their_mean_size": 25.0}, "HSE06 against r²SCAN+rVV10": {"on_each_member's_sign": {"agree": 3, "disagree": 0}, "on_each_pair's_order": {"agree": 1, "disagree": 0, "too_close_to_tell": 2}, "mean_difference": 1.16, "mean_absolute_difference_as_percent_of_the_mean_size": 34.3, "mean_absolute_difference_in_changes_between_members_as_percent_of_their_mean_size": 37.5}}}, {"quantity": "the barrier to uniform reversal by the tetragonal structure, in meV per formula unit", "methods_and_checks": ["DFT, from structures that the learned potential PET-MAD proposed. Each semilocal functional has its own relaxations, and any other method is a single point on those of r²SCAN+rVV10. A barrier is its top over the starting state, so it leaves out the larger climb from any lower structure on the way. Barriers have no measured values. The nearest checks against measurements follow, for r²SCAN+rVV10. The steepest slope of a uniform reversal's energy against its polarisation, on the route where it's least, against the coercive fields along c of (111) HfO2 films with Ce, Y or Zr: 7.7 times as large on 5 values (mark 50%). This missed our marks. Films switch by nuclei and moving walls."], "members": [{"member": "Hf0.5Zr0.5O2", "r²SCAN+rVV10": 44.2, "r²SCAN": 40.9, "PBEsol": 43.9, "LDA": 45.6, "HSE06": 38.2}, {"member": "HfO2", "r²SCAN+rVV10": 61.0, "r²SCAN": 57.4, "PBEsol": 58.6, "LDA": 61.1, "HSE06": 52.0}, {"member": "ZrO2", "r²SCAN+rVV10": 32.7, "r²SCAN": 29.7, "PBEsol": 33.8, "LDA": 34.3, "HSE06": 28.4}], "agreement": {"margin": 2.0, "all methods": {"on_each_member's_sign": {"agree": 3, "disagree": 0}, "on_each_pair's_order": {"agree": 3, "disagree": 0}}, "r²SCAN against r²SCAN+rVV10": {"on_each_member's_sign": {"agree": 3, "disagree": 0}, "on_each_pair's_order": {"agree": 3, "disagree": 0}, "mean_difference": -3.3, "mean_absolute_difference_as_percent_of_the_mean_size": 7.2, "mean_absolute_difference_in_changes_between_members_as_percent_of_their_mean_size": 2.1}, "PBEsol against r²SCAN+rVV10": {"on_each_member's_sign": {"agree": 3, "disagree": 0}, "on_each_pair's_order": {"agree": 3, "disagree": 0}, "mean_difference": -0.533, "mean_absolute_difference_as_percent_of_the_mean_size": 2.8, "mean_absolute_difference_in_changes_between_members_as_percent_of_their_mean_size": 12.4}, "LDA against r²SCAN+rVV10": {"on_each_member's_sign": {"agree": 3, "disagree": 0}, "on_each_pair's_order": {"agree": 3, "disagree": 0}, "mean_difference": 1.03, "mean_absolute_difference_as_percent_of_the_mean_size": 2.2, "mean_absolute_difference_in_changes_between_members_as_percent_of_their_mean_size": 5.3}, "HSE06 against r²SCAN+rVV10": {"on_each_member's_sign": {"agree": 3, "disagree": 0}, "on_each_pair's_order": {"agree": 3, "disagree": 0}, "mean_difference": -6.43, "mean_absolute_difference_as_percent_of_the_mean_size": 14.0, "mean_absolute_difference_in_changes_between_members_as_percent_of_their_mean_size": 16.6}}}, {"quantity": "the barrier to uniform reversal across the cation planes, in meV per formula unit", "methods_and_checks": ["DFT, from structures that the learned potential PET-MAD proposed. Each semilocal functional has its own relaxations, and any other method is a single point on those of r²SCAN+rVV10. A barrier is its top over the starting state, so it leaves out the larger climb from any lower structure on the way. Barriers have no measured values. The nearest checks against measurements follow, for r²SCAN+rVV10. The steepest slope of a uniform reversal's energy against its polarisation, on the route where it's least, against the coercive fields along c of (111) HfO2 films with Ce, Y or Zr: 7.7 times as large on 5 values (mark 50%). This missed our marks. Films switch by nuclei and moving walls."], "members": [{"member": "Hf0.5Zr0.5O2", "r²SCAN+rVV10": 134.1, "r²SCAN": 145.9, "PBEsol": 137.3, "LDA": 136.2, "HSE06": 162.4}, {"member": "HfO2", "r²SCAN+rVV10": 148.4, "r²SCAN": 160.0, "PBEsol": 150.3, "LDA": 149.6, "HSE06": 174.9}, {"member": "ZrO2", "r²SCAN+rVV10": 122.1, "r²SCAN": 133.9, "PBEsol": 126.4, "LDA": 125.1, "HSE06": 152.0}], "agreement": {"margin": 2.0, "all methods": {"on_each_member's_sign": {"agree": 3, "disagree": 0}, "on_each_pair's_order": {"agree": 3, "disagree": 0}}, "r²SCAN against r²SCAN+rVV10": {"on_each_member's_sign": {"agree": 3, "disagree": 0}, "on_each_pair's_order": {"agree": 3, "disagree": 0}, "mean_difference": 11.7, "mean_absolute_difference_as_percent_of_the_mean_size": 8.7, "mean_absolute_difference_in_changes_between_members_as_percent_of_their_mean_size": 0.8}, "PBEsol against r²SCAN+rVV10": {"on_each_member's_sign": {"agree": 3, "disagree": 0}, "on_each_pair's_order": {"agree": 3, "disagree": 0}, "mean_difference": 3.13, "mean_absolute_difference_as_percent_of_the_mean_size": 2.3, "mean_absolute_difference_in_changes_between_members_as_percent_of_their_mean_size": 9.1}, "LDA against r²SCAN+rVV10": {"on_each_member's_sign": {"agree": 3, "disagree": 0}, "on_each_pair's_order": {"agree": 3, "disagree": 0}, "mean_difference": 2.1, "mean_absolute_difference_as_percent_of_the_mean_size": 1.6, "mean_absolute_difference_in_changes_between_members_as_percent_of_their_mean_size": 6.8}, "HSE06 against r²SCAN+rVV10": {"on_each_member's_sign": {"agree": 3, "disagree": 0}, "on_each_pair's_order": {"agree": 3, "disagree": 0}, "mean_difference": 28.2, "mean_absolute_difference_as_percent_of_the_mean_size": 20.9, "mean_absolute_difference_in_changes_between_members_as_percent_of_their_mean_size": 12.9}}}, {"quantity": "the barrier on the lowest free path found, in meV per formula unit", "methods_and_checks": ["DFT, from structures that the learned potential PET-MAD proposed. Each semilocal functional has its own relaxations, and any other method is a single point on those of r²SCAN+rVV10. A barrier is its top over the starting state, so it leaves out the larger climb from any lower structure on the way. On a free path the rows of atoms needn't reverse in step, so its barrier depends on the cell's size. The main method is r²SCAN+rVV10. The other methods have only the saddle that is highest in the main one. Barriers have no measured values. The nearest checks against measurements follow, for r²SCAN+rVV10. The steepest slope of a uniform reversal's energy against its polarisation, on the route where it's least, against the coercive fields along c of (111) HfO2 films with Ce, Y or Zr: 7.7 times as large on 5 values (mark 50%). This missed our marks. Films switch by nuclei and moving walls."], "members": [{"member": "Hf0.5Zr0.5O2", "r²SCAN+rVV10": 33.6, "r²SCAN": 29.1, "PBEsol": 33.6, "LDA": 35.9, "HSE06": 23.6}, {"member": "HfO2", "r²SCAN+rVV10": 48.7, "r²SCAN": 44.5, "PBEsol": 46.8, "LDA": 49.6}, {"member": "ZrO2", "r²SCAN+rVV10": 24.2, "r²SCAN": 20.4, "PBEsol": 25.8, "LDA": 26.3, "HSE06": 17.2}]}, {"quantity": "the polarisation that reverses by the tetragonal structure, in μC/cm²", "methods_and_checks": ["DFT, from structures that the learned potential PET-MAD proposed. Each semilocal functional has its own relaxations, and any other method is a single point on those of r²SCAN+rVV10. The nearest checks against measurements follow, for r²SCAN+rVV10. The polarisation by the tetragonal route, against spontaneous ones inferred from Y-doped HfO2 films: 12% off on 3 values (mark 20%). This met our marks. That polarisation, against √3 times the remanent one of (111) HfO2 films with Ce, Y or Zr: 2.1 times as large on 5 values (mark 20%); the changes are 46% off; 2 of 2 go the right way. This missed our marks. A remanent value counts only the part of a film that is polar and switches."], "members": [{"member": "Hf0.5Zr0.5O2", "r²SCAN+rVV10": 54.2, "r²SCAN": 51.6, "PBEsol": 54.7, "LDA": 57.2}, {"member": "HfO2", "r²SCAN+rVV10": 54.6, "r²SCAN": 52.2, "PBEsol": 54.9, "LDA": 57.6}, {"member": "ZrO2", "r²SCAN+rVV10": 53.6, "r²SCAN": 51.1, "PBEsol": 54.4, "LDA": 57.0}], "agreement": {"margin": 0.3, "all methods": {"on_each_member's_sign": {"agree": 3, "disagree": 0}, "on_each_pair's_order": {"agree": 1, "disagree": 0, "too_close_to_tell": 2}}, "r²SCAN against r²SCAN+rVV10": {"on_each_member's_sign": {"agree": 3, "disagree": 0}, "on_each_pair's_order": {"agree": 3, "disagree": 0}, "mean_difference": -2.5, "mean_absolute_difference_as_percent_of_the_mean_size": 4.6, "mean_absolute_difference_in_changes_between_members_as_percent_of_their_mean_size": 20.0}, "PBEsol against r²SCAN+rVV10": {"on_each_member's_sign": {"agree": 3, "disagree": 0}, "on_each_pair's_order": {"agree": 1, "disagree": 0, "too_close_to_tell": 2}, "mean_difference": 0.533, "mean_absolute_difference_as_percent_of_the_mean_size": 1.0, "mean_absolute_difference_in_changes_between_members_as_percent_of_their_mean_size": 50.0}, "LDA against r²SCAN+rVV10": {"on_each_member's_sign": {"agree": 3, "disagree": 0}, "on_each_pair's_order": {"agree": 2, "disagree": 0, "too_close_to_tell": 1}, "mean_difference": 3.13, "mean_absolute_difference_as_percent_of_the_mean_size": 5.8, "mean_absolute_difference_in_changes_between_members_as_percent_of_their_mean_size": 40.0}}}, {"quantity": "the polarisation that reverses across the cation planes, in μC/cm²", "methods_and_checks": ["DFT, from structures that the learned potential PET-MAD proposed. Each semilocal functional has its own relaxations, and any other method is a single point on those of r²SCAN+rVV10. The nearest checks against measurements follow, for r²SCAN+rVV10. The polarisation by the tetragonal route, against spontaneous ones inferred from Y-doped HfO2 films: 12% off on 3 values (mark 20%). This met our marks. That polarisation, against √3 times the remanent one of (111) HfO2 films with Ce, Y or Zr: 2.1 times as large on 5 values (mark 20%); the changes are 46% off; 2 of 2 go the right way. This missed our marks. A remanent value counts only the part of a film that is polar and switches."], "members": [{"member": "Hf0.5Zr0.5O2", "r²SCAN+rVV10": 66.7, "r²SCAN": 68.4, "PBEsol": 66.4, "LDA": 65.9}, {"member": "HfO2", "r²SCAN+rVV10": 67.1, "r²SCAN": 68.8, "PBEsol": 67.0, "LDA": 66.5}, {"member": "ZrO2", "r²SCAN+rVV10": 66.3, "r²SCAN": 68.2, "PBEsol": 66.1, "LDA": 65.6}], "agreement": {"margin": 0.3, "all methods": {"on_each_member's_sign": {"agree": 3, "disagree": 0}, "on_each_pair's_order": {"agree": 2, "disagree": 0, "too_close_to_tell": 1}}, "r²SCAN against r²SCAN+rVV10": {"on_each_member's_sign": {"agree": 3, "disagree": 0}, "on_each_pair's_order": {"agree": 2, "disagree": 0, "too_close_to_tell": 1}, "mean_difference": 1.77, "mean_absolute_difference_as_percent_of_the_mean_size": 2.6, "mean_absolute_difference_in_changes_between_members_as_percent_of_their_mean_size": 25.0}, "PBEsol against r²SCAN+rVV10": {"on_each_member's_sign": {"agree": 3, "disagree": 0}, "on_each_pair's_order": {"agree": 2, "disagree": 0, "too_close_to_tell": 1}, "mean_difference": -0.2, "mean_absolute_difference_as_percent_of_the_mean_size": 0.3, "mean_absolute_difference_in_changes_between_members_as_percent_of_their_mean_size": 25.0}, "LDA against r²SCAN+rVV10": {"on_each_member's_sign": {"agree": 3, "disagree": 0}, "on_each_pair's_order": {"agree": 2, "disagree": 0, "too_close_to_tell": 1}, "mean_difference": -0.7, "mean_absolute_difference_as_percent_of_the_mean_size": 1.0, "mean_absolute_difference_in_changes_between_members_as_percent_of_their_mean_size": 25.0}}}]}